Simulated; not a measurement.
{"formula": "V2CAs", "space_group": "P6_3/mmc", "property": "sound speeds, the Debye temperature, and rough estimates of the thermal conductivity", "method": {"name": "Christoffel's equation for sound, starting from the crystal as relaxed in BLYP", "program": "dft", "run_in": "BLYP", "by_quantity": ["Debye temperature, longitudinal speed of sound, transverse speed of sound: BLYP, from the elastic constants"], "in_general": "The elastic constants, from strained cells in the ground state's own method, give the speeds and the Debye temperature. Cahill's model gives the conductivity of a glass, and Slack's formula a rough one for the crystal, with no scattering calculated and the anharmonicity guessed from Poisson's ratio. In our test on 51 measured crystals, with r²SCAN's elastic constants, Slack's was typically off by a factor of 2.6, either way. The ground state's own program gives the stresses. Our own scripts fit the elastic constants to them, and apply the published formulas."}, "values": {"longitudinal_sound_speed_of_a_polycrystal_in_km/s": 7.03, "shear_sound_speed_of_a_polycrystal_in_km/s": 4.0, "Debye_mean_of_the_sound_speeds_in_km/s": 4.43, "highest_sound_speed_in_any_direction_in_km/s": 7.34, "lowest_sound_speed_in_any_direction_in_km/s": 3.52, "acoustic_impedance_of_a_polycrystal_in_MRayl": 44.2, "Debye_temperature_from_the_elastic_constants_in_K": 569, "least_lattice_thermal_conductivity_at_300_K_by_Cahill's_model_in_W/(m_K)": 1.25, "lattice_thermal_conductivity_at_300_K_by_Slack's_formula_in_W/(m_K)": null}, "structure": {"cell": {"a": 3.17, "c": 11.471}, "sites": [["V", "4f", "1/3", "2/3", 0.5901], ["C", "2a", 0, 0, 0], ["As", "2c", "1/3", "2/3", 0.25]], "relaxed_in": "BLYP", "starting_structure": "a calculated one from the Materials Project"}, "notes_on_the_results": {"notes": ["Sound, from the elastic constants by the DFT code's BLYP: in a polycrystal 7.03 km/s lengthwise and 4.00 in shear, from a bulk modulus of 176 GPa, a shear modulus of 101 GPa and a density of 6.28 g/cm³. Its acoustic impedance is 44.2 MRayl.", "The three waves' speeds in km/s are 6.75, 4.56 and 3.80 along a; 6.73, 4.56 and 4.56 along c. Over all directions they range from 3.52 to 7.34.", "Debye temperature: 569 K, from a mean speed of 4.43 km/s, which is over the single crystal's directions and weights the slowest waves most.", "Cahill's model gives 1.25 W/(m K) at 300 K for the conductivity that its lattice would have as a glass, which is roughly the least that it could have.", "In BLYP it is a metal, whose electrons carry and scatter heat, so Slack's estimate is left out."]}, "run_times": {"this_calculation": ["BLYP relaxation in a fixed cell for the elastic constants, 4 runs (8 atoms, 2,646 k-points): from 22 s (3 steps) to 1.8 min (5 steps) on 16 vCPUs, summing to 3.3 min."]}}